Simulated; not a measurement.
{"step": "SiClI* → SiI* + Cl*", "face": "HfSi(210)", "about": "Part of a network of reactions for the thermal atomic layer deposition of HfSi on itself. The slab was cut from the crystal at rev-vdW-DF2's lattice (a = 6.878, b = 3.778, c = 5.234 Å), and is 6.0 Å thick, with its lowest 42% of atoms held and Si outermost. In rev-vdW-DF2 it had the lowest surface energy of 39 endings of 9 low-index faces that aren't polar, each in its smallest cell, at chemical potentials midway between those of the film's equilibria with its two neighbouring solids. In rev-vdW-DF2's tests of this slab with Cl, CO and an adatom, a finer k-mesh than the energies' moved an energy of adsorption by up to 0.004 eV (0.2%), a wider cell (where the site was the same) by 0.009 eV (0.5%), and more held layers by 0.07 eV (4.1%), where the percentages are of those energies' mean size.", "method": "Plane-wave PAW DFT in our DFT code. rev-vdW-DF2 made the structures and vibrations, from starts that learned potentials proposed, and r²SCAN+rVV10, optB88-vdW and RPBE are single points on those structures. optB88-vdW is close kin to rev-vdW-DF2, so their agreement shows little, and RPBE has no dispersion, so it binds large fragments too weakly. A star marks what is adsorbed. Each fragment is alone in its cell on a clean face, where a film that grows is crowded and rough. Energies are electronic, with no zero-point energy unless they say so. The slab is Hf24Si24, with its lowest 20 atoms held, in a cell of 1.07 nm² by 22.5 Å, with a dipole correction. Its k-mesh is 2×2 shifted for structures and 3×3 for energies, which are extrapolated from a Gaussian smearing of 0.2 eV. Each energy had a search for lower electronic states. rev-vdW-DF2's also tested for a magnet, and the other methods have spin only where it found one. Wavenumbers are with the slab held still, so by the reduced mass the stretch of a bond to one of its atoms is too low, by up to about half where that atom is much the lighter. Reactants and products are each at their lowest found, and apart, from runs that aren't among those timed here. Atoms count as bonded within 1.22 times the sum of their covalent radii plus 0.1 Å, and hollows of different stacking aren't told apart.", "search": "The learned potential PET-MAD began 18 scans and 40 guesses with the bonds half made, and refined the lowest, which it also tried at 24 other places. Another learned potential climbed from 32 copies of the lowest tops. DFT tried 4 of the lowest paths, and a lower one may exist. Moves between sites and conformers are taken to be faster than the step. One calculator jumped between all these structures, which is the likely cause of any warning on its trajectory's energy.", "known_errors": ["Against 15 barriers of small molecules on Ru, Rh, Ir and NiAl, derived from measurements (three are those of functionals that match molecular beams, one of them RPBE), the mean absolute error was 0.41 eV (46% of the mean size) in rev-vdW-DF2, 0.50 (55%) in r²SCAN+rVV10, 0.35 (39%) in optB88-vdW and 0.16 (18%) in RPBE. On average rev-vdW-DF2 put the 7 from the gas 0.56 eV (77%) too low, the 5 splittings on the surface 0.29 eV (31%) too low and the 3 recombinations 0.28 eV (22%) too high. In rev-vdW-DF2, 29 differences between them of over 0.2 eV (0.87 on average) were 58% off, and 86% had the right sign. So rev-vdW-DF2 missed our pass mark (0.2 eV and 25%, with differences under 50% off and 85% right in sign). RPBE met it. Trends between faces are barely tested. No measured case had a halogen, a precursor or a large ligand, or was on Mo or a silicide.", "A random 162 steps were searched again on PET-MAD alone, about three times as hard and from another seed. In rev-vdW-DF2 its top was over 0.1 eV lower (about 14% of a typical barrier) in 24, and that much higher in 11. Only 10 of the lower ones were converged saddles that lead to the products, and those were at most 0.5 eV lower.", "As a test of the program alone, VASP made r²SCAN+rVV10 single points on the same structures for 1099 steps of smaller fragments without spin. Its barriers differed from our DFT code's by a mean 0.004 eV (0.6% of their mean size), and by at most 0.03."], "outcome": "The top is a saddle that was converged on DFT's forces, with a negative curvature along its mode. DFT relaxations from its two sides gave the structures before and after it. Those could stop at 0.05 eV/Å, so either may be a shelf and no true minimum.", "top_above_the_reactants_eV": {"rev-vdW-DF2": 0.11, "r²SCAN+rVV10": 0.16, "optB88-vdW": 0.08, "RPBE": 0.12, "range": "0.08 eV, 68% of their mean size (0.08 eV without RPBE)"}, "reaction_energy_eV": {"rev-vdW-DF2": -0.24, "r²SCAN+rVV10": -0.28, "optB88-vdW": -0.3, "RPBE": -0.38, "range": "0.14 eV, 47% of their mean size (0.06 eV without RPBE)", "signs": "agree"}, "rates": {"about": "By transition-state theory, at kT/h over the highest in free energy of the top and the two sides, with no tunnelling, diffusion or count of equivalent paths. Where two fragments meet, a constant is per site, and is to be multiplied by both coverages. The adsorbate's atoms vibrate harmonically on a rigid slab, with imaginary modes and those under 50 cm⁻¹ raised to that, which understates the entropy of what is loosely bound.", "°C": [200, 300, 400], "forward": {"rev-vdW-DF2_zero_point_change_to_the_top_eV": -0.01, "rev-vdW-DF2_prefactor_over_the_top_at_300_°C_per_s": "4.6e+12", "log10_rate_constant_per_s": {"rev-vdW-DF2": [11.6, 11.8, 11.9], "r²SCAN+rVV10": [11.0, 11.3, 11.5], "optB88-vdW": [11.9, 12.0, 12.2], "RPBE": [11.5, 11.7, 11.9], "range": [0.9, 0.7, 0.7], "range_without_RPBE": [0.9, 0.7, 0.7]}}, "backward": {"rev-vdW-DF2_zero_point_change_to_the_top_eV": -0.01, "rev-vdW-DF2_prefactor_over_the_top_at_300_°C_per_s": "3.8e+12", "log10_rate_constant_per_s": {"rev-vdW-DF2": [9.0, 9.6, 10.1], "r²SCAN+rVV10": [8.0, 8.8, 9.4], "optB88-vdW": [8.6, 9.3, 9.8], "RPBE": [7.4, 8.3, 8.9], "range": [1.6, 1.3, 1.2], "range_without_RPBE": [1.0, 0.8, 0.7]}}}, "in_rev-vdW-DF2": {"apart": {"SiClI*": "Cl to 1 Hf; Si to 2 Hf; I to 1 Hf", "Cl*": "Cl to 1 Hf", "SiI*": "Si to 2 Hf and 1 Si; I to 1 Hf"}, "along_the_path": {"before": {"eV_against_the_top_on_the_structures_mesh": -0.11, "parting_Cl1–Si2_Å": 2.28, "bonded": "Cl to 1 Hf; Si to 2 Hf; I to 1 Hf"}, "top": {"eV_against_the_top_on_the_structures_mesh": 0.0, "parting_Cl1–Si2_Å": 2.95, "bonded": "Cl to 1 Hf; Si to 2 Hf; I to 1 Hf"}, "after": {"eV_against_the_top_on_the_structures_mesh": -0.37, "parting_Cl1–Si2_Å": 4.57, "bonded": "Cl to 1 Hf; Si to 2 Hf and 1 Si; I to 1 Hf"}}, "at_the_top": {"bonds_to_the_slab_Å": {"Cl1–Hf(s)": [2.44], "Si2–Hf(s)": [2.58, 3.22], "I3–Hf(s)": [2.95]}, "own_bonds_Å": {"Si2–I3": 2.6}, "bader_charge_e": -0.87, "bader_charges_e": {"Cl1": -0.64, "Si2": 0.17, "I3": -0.41}, "work_function_eV": {"clean": 4.4, "with_it": 4.62}, "d_band_centre_of_the_bonded_atoms_when_clean_eV": 1.4, "largest_move_of_a_slab_atom_Å": 0.27, "wavenumbers_cm-1": "71i 31 60 73 85 95 150 262 314", "structure_Å": "Cl1 0.00 0.00 2.25; Si2 0.02 2.87 1.56; I3 -2.25 3.63 2.56; Hf(s) 0.21 -0.27 -0.17; Hf(s) 0.84 3.00 -0.88; Hf(s) -2.15 4.34 -0.30"}}, "run_times": ["a search for a fragment's poses with the learned potential PET-MAD (51 atoms): 298 s on 16 vCPUs (AMD EPYC).", "a search for a step's saddles with the learned potential PET-MAD (51 atoms): 682 s on 16 vCPUs (AMD EPYC).", "rev-vdW-DF2 search for a saddle and its ends in our DFT code, with the learned potential PET-MAD choosing the steps, 2 runs (51 atoms): 287 to 693 s each on 16 vCPUs (AMD EPYC).", "rev-vdW-DF2 relaxation of a slab in our DFT code (48 atoms): 69 s on 16 vCPUs (Intel Xeon).", "rev-vdW-DF2 single point on a slab in our DFT code, with a search for lower electronic states, 3 runs (48 to 51 atoms): 25 to 604 s each on 16 vCPUs (Intel Xeon).", "r²SCAN+rVV10 single point on a slab in our DFT code, with a search for lower electronic states, 2 runs (48 to 51 atoms): 90 to 252 s each on 16 vCPUs (AMD EPYC, Intel Xeon).", "optB88-vdW single point on a slab in our DFT code, with a search for lower electronic states, 2 runs (48 to 51 atoms): 32 to 50 s each on 16 vCPUs (AMD EPYC).", "RPBE single point on a slab in our DFT code, with a search for lower electronic states, 2 runs (48 to 51 atoms): 24 to 38 s each on 16 vCPUs (AMD EPYC).", "searches for saddles and their ends with a learned potential, and not DFT (51 atoms): 36 s on one shared H100.", "rev-vdW-DF2 force constants of an adsorbate by finite differences in our DFT code (51 atoms): 180 s on 16 vCPUs (AMD EPYC)."]}